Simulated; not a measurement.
{"formula": "Fr2AmF7", "space_group": "C2/c", "property": "magnetic ground state among collinear orders", "method": {"name": "r²SCAN", "program": "dft", "known_error": "On compounds of Ce, Yb and the actinides in our tests, it told rightly whether a magnet has a net moment or is an antiferromagnet in 29 of 41, and gave moments to 30 of 43 that have no magnetic order."}, "notes": ["The moments are spins alone, and a site's is that within a sphere whose radius is about 0.4 of its atom's shortest bond.", "The values with spin–orbit coupling rest on a further run, with no atom moved and the spins started along c. All the others leave it out.", "Nearly all the compounds of Am and Fr from which the hull is built are copies of like elements' compounds, so a missing competing phase is likelier than usual.", "A partly filled 5f shell has several states in r²SCAN, and a calculation can end in one that is up to 0.1 eV per atom above the lowest, with another gap and another ranking of the magnetic orders. In our tests against measurement, r²SCAN bound trivalent americium too weakly, by about 0.8 eV for each Am atom, and tetravalent by 0.4. So it can make americium divalent where it really isn't.", "The moments on americium are the spins alone, without the orbital moment. In trivalent americium, the usual kind, the orbital moment cancels the spin, so americium may really have no moment.", "r²SCAN puts the filled 5f levels of americium too high and the empty ones too low, so the real gap may be much wider than r²SCAN's, as it was by 1.5 to 2 eV in our tests of three dioxides.", "With spin–orbit coupling a gap in r²SCAN is usually too narrow, so it needn't be nearer the real one than the gap without."], "caution": "Some of these results are doubtful; see the notes after them.", "values": {"magnetic_order": "ferromagnetic", "kind_of_order_is_decided_in_this_method": false, "net_moment_μB_per_formula_unit": 4.0, "magnetisation_T": 0.25, "site_moments_μB": {"Am": 3.71}, "with_spin_orbit": {"sizes_of_spin_moments_μB": {"Am": 3.51}, "net_spin_moment_μB_per_formula_unit": 3.83}, "without_it_on_the_same_k_points": {"sizes_of_spin_moments_μB": {"Am": 3.71}, "net_spin_moment_μB_per_formula_unit": 4.0}, "list_of_orders": [{"order": "parallel spins", "energy_meV_per_magnetic_atom": 0}, {"order": "spins opposed in none of the Am–Am pairs at 4.17 Å, half at 6.94 Å and all at 7.35 Å", "energy_meV_per_magnetic_atom": 0.2}, {"order": "spins opposed in none of the Am–Am pairs at 4.17 Å, all at 6.94 Å and none at 7.35 Å", "energy_meV_per_magnetic_atom": 0.2}, {"order": "spins opposed in half of the Am–Am pairs at 4.17 Å, none at 6.94 Å and none at 7.35 Å", "energy_meV_per_magnetic_atom": 1.1}, {"order": "spins opposed in all of the Am–Am pairs at 4.17 Å, all at 6.94 Å and none at 7.35 Å", "energy_meV_per_magnetic_atom": 2.0}]}, "structure": {"cell": {"a": 14.57, "b": 7.347, "c": 8.26, "beta": 121.79}, "sites": [["Fr", "8f", 0.1707, 0.0189, 0.1236], ["Am", "4e", 0, 0.4619, 0.25], ["F", "4e", 0, 0.1686, 0.25], ["F", "8f", 0.0711, 0.3878, 0.0806], ["F", "8f", 0.0965, 0.3016, 0.7809], ["F", "8f", 0.1611, 0.3868, 0.4625]], "relaxed_in": "r²SCAN", "starting_structure": "a guess, made by putting other elements into another crystal's structure, with its cell estimated from like compounds, by learned potentials and a fit to DFT's volumes"}, "ground_state": {"method": "r²SCAN", "program": "dft", "energy_above_hull_meV_per_atom": 13}, "notes_on_the_results": {"notes": ["By their coarse meshes of k-points, the list's energies can be several meV off.", "The magnetic order is undecided, since the lowest states are too close to rank with confidence. One of them has opposed spins and no net moment, and the values are for another.", "This is the lowest state found from 15 collinear starts. The list's distances and energies, per Am, are from rougher runs with fewer k-points, on the structure relaxed from parallel spins. With the full k-points, and relaxed only where that promised a gain, the best other state lies 0.2 meV per Am higher. In the rougher runs, an opposed order at +2.1 meV per Am has a gap in r²SCAN that is 0.07 eV wider than parallel spins'. The list leaves out further states, from +1.1 up."]}}